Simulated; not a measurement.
{"formula": "RbNaIn2I6", "space_group": "R3", "property": "orbital make-up of the electronic states", "method": {"name": "r²SCAN+rVV10, with Löwdin's projections of the states", "program": "our DFT code", "known_error": "In our tests on 61 crystals, our DFT code and VASP agreed within 0.05 eV on a centre and 1 point on a share nine times in ten, but another choice of orbitals often changes a share by 10 to 60% of itself, and typically moves a centre by 0.1 eV, or by 0.3 for an early metal's d and 0.7 for a metal's p."}, "notes": ["Our DFT code projects the states on free atoms' orbitals, made orthogonal by Löwdin's method, and our own script averages over energy, so counts and shares are approximate.", "A shell's centre is the mean energy of the middle 80% of its filled states, over all its element's atoms, and its marks are the means around their 10% and 90% points. Its count includes its share of the bonds, so a formally empty shell has one too.", "Energies are from the valence-band top, and states are counted down to −17 eV. A shell may have gaps between its marks, so its centre is a mean and needn't be a level. Weight in a distant band can pull a mark far out, and the centre too.", "The shares of the highest filled and the lowest empty state are means over any states that are degenerate with them. Those within 0.3 eV can differ, since a flatter band nearby can outweigh that state.", "The rest of the states lies in shells that aren't named, such as most elements' outer s, or in no orbital, as between the atoms. Most metals' empty p shells aren't projected on, so their neighbours' counts and shares take in part of that weight.", "These states are calculated without spin–orbit coupling, which would split I 5p, In 5p and Rb 4p."], "caution": "The crystal's structure or ground state is in some doubt; see the notes after the results.", "structure": {"cell": {"a": 8.401, "c": 20.633}, "sites": [["Rb", "3a", 0, 0, 0], ["Na", "3a", 0, 0, 0.4927], ["In", "3a", 0, 0, 0.291], ["In", "3a", 0, 0, 0.7928], ["I", "9b", 0.0308, 0.4212, 0.0467], ["I", "9b", 0.0544, 0.6882, 0.8791]], "relaxed_in": "r²SCAN+rVV10", "starting_structure": "a calculated one from the Alexandria database"}, "values": {"filled_shells": {"Rb 4p": {"electrons_per_atom": 6.0, "centre_eV": -10.83, "lower_mark_eV": -10.9, "upper_mark_eV": -10.8}, "In 5s": {"electrons_per_atom": 1.5, "centre_eV": -4.05, "lower_mark_eV": -8.1, "upper_mark_eV": -0.2}, "In 5p": {"electrons_per_atom": 1.4, "centre_eV": null, "lower_mark_eV": null, "upper_mark_eV": -2.0}, "I 5p": {"electrons_per_atom": 5.4, "centre_eV": -2.14, "lower_mark_eV": -3.9, "upper_mark_eV": -1.2}}, "shares_within_0.3_eV_of_the_valence_band_top_percent": {"I 5p": 55, "In 5s": 38, "In 5p": 3, "the rest": 4}, "shares_within_0.3_eV_of_the_conduction_band_bottom_percent": {"I 5p": 41, "In 5s": 40, "In 5p": 11, "the rest": 8}, "shares_of_the_highest_filled_state_percent": {"I 5p": 58, "In 5s": 38, "In 5p": 1, "the rest": 3}, "shares_of_the_lowest_empty_state_percent": {"In 5s": 39, "I 5p": 38, "In 5p": 15, "the rest": 8}}, "ground_state": {"method": "r²SCAN+rVV10", "program": "our DFT code", "energy_above_hull_meV_per_atom": 75, "magnetic_order": "none"}, "notes_on_the_results": {"notes": ["Part of In 5p lies far down, among the s bands, which pull its lower mark down to −12.5 eV, and can pull its centre too, which comes out at −5.30 eV, so neither is given as a value.", "The highest energy at which Rb 4p holds most of the states is −10.79 eV, and the next band begins 4.45 eV above that.", "The remaining notes are on the crystal's structure and ground state.", "At its size, the gap in r²SCAN+rVV10 is typically 20 to 40% too narrow, by our tests, and can be under half the real one."]}, "run_times": {"this_property": ["Our DFT code, r²SCAN+rVV10 single point with density of states (10 atoms, 5×5×5 k-mesh, 8×8×8 k-mesh for the density of states): 89 s on 16 vCPUs (Intel Xeon)."]}}